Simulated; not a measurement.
{"property": "XPS core-level shifts at a defect", "host": "zinc-blende ZnS", "formula": "ZnS", "space_group": "F-43m", "defect": "a vacancy of S next to a vacancy of S", "symbol": "v_S–v_S(-2)", "charge": -2, "series": ["Core-level shifts of the host's atoms around native defects in zinc-blende ZnS"], "method": "Every value is calculated by DFT, and not measured, in the plane-wave PAW program VASP 6.6.1. The cell has 216 sites, on a lattice from r²SCAN in our DFT code, with one mean-value k-point, a cutoff of 320 eV, a finer grid for the density than usual and the PAW files S_GW and Zn. The start is the lowest state of this charge in an earlier search of many sites, shapes and spins, in r²SCAN and HSE06. Its relaxation is in the meta-GGA r²SCAN, as a closed shell. That state's bonds, charges and core levels are used to choose at most three atoms, within 5.5 Å of the defect. On that structure, r²SCAN, the screened hybrid HSE06 and the GGA PBEsol give each one's binding energy as the difference of two total energies (ΔSCF), without and with a whole core hole. Its electron leaves the cell, the valence electrons relax, and the atoms and the other core electrons are held. The hole has no spin, and there is no spin–orbit coupling. Such an energy holds a constant of the PAW file, so only its shift is given, from a reference in the same supercell. Our own code aligns each cell with the perfect one by its far atoms' core levels, and takes out the potential of a charged defect's images, as Kumagai and Oba's point charges (Phys. Rev. B 89, 195205) in the crystal's calculated static permittivity. Bader charges are from critic2, with the smooth valence density summed in the whole density's basins, so they can differ from all-electron ones. The warm-ups start from neutral atoms' density, which in a charged cell draws a harmless warning from VASP's mixer (BRMIX).", "definitions": "A positive shift is to a higher binding energy. It's that between two peaks of one sample, with one Fermi level, in the limit of few defects. A defect that moves the Fermi level also moves all the peaks together, which isn't counted. A charged defect's own potential is counted, with no screening by free carriers or by a nearby defect of the other sign. The initial-state part is from the Kohn–Sham core level in the ground state, and the screening part is the rest, which is negative where the electrons screen the hole better than at the reference. The final state is the one that an SCF with a closed shell reached, and there are no satellites, widths or intensities. Few atoms lie beside a dilute defect, so a shift doesn't show that its peak could be seen. A small v is a vacancy.", "lab_check": "This method missed its lab check, whose mark was a mean miss of 25%. On 36 shifts of a host's atom with one or two known bonds changed, r²SCAN's mean miss was 0.63 eV, or 56% of the measured shifts' mean size (59% in HSE06 and 52% in PBEsol). Of the 34 that were measured at 0.3 eV or more, it gave 33 the right sign and 1 almost no shift, but it gave the smaller shift of Si–H in silicon the wrong sign. All are lines of O, C, Si, Ge or As, so no metal's line was checked, and none was measured at a lone defect in a bulk crystal. They are of the same bond at a surface, at an interface or in a film, where its strain, screening and charge differ. Our shift was too large in 13 of the 14 where our defect was charged (mostly O–H), and too small in 15 of the 22 where it was neutral. On 6 shifts between two forms of a guest, mostly in heavily doped or implanted samples, r²SCAN's mean miss was 2.55 eV (89%), with every sign right. Most of that miss is from two shifts in SiO₂ between forms of opposite charge, which it made about 2.5 times too large.", "known_error": "In our tests in r²SCAN, a cell about twice as large moved 35 shifts at 16 charged defects by a mean 0.02 eV (1.5% of their mean size) and at most 0.08, and 12 shifts at 6 neutral ones by a mean 0.04 eV (6%) and at most 0.15, at a deep defect in silicon. A cutoff of 600 eV with harder PAW files for the light elements moved 20 shifts by a mean 0.01 eV (0.7%). Like atoms' core levels in the perfect cells differ by up to 0.04 eV, and mostly by under 0.01, so a shift of under 0.1 eV means little. Searching 61 defects again, with three times the random moves, found a lower state at 7 of their 183 stable charges (4%).", "notes": ["Any electrons in the empty site are counted in its neighbours' Bader charges, and can be shared out unevenly among like atoms, so only their sum is reliable.", "In our tests on a few gas molecules, the frozen core of this PAW file for S made S 2p shifts about 6% larger than all-electron ΔSCF's in PySCF."], "lines": [{"line": "Zn 2p", "atom": "Zn7", "which": "the Zn whose bonds the defect changes most, or one of several such, which is on or near a site of its own, 2.2 Å from the nearest part of the defect", "neighbours_in_r²SCAN": "2 S at 2.41 to 2.52 Å and 2 Zn at 2.56 to 2.58 Å", "Bader_charge_in_r²SCAN_e": 0.33, "against": "the line of Zn in the perfect crystal", "shift_eV": {"r²SCAN": -1.06, "HSE06": -1.08, "PBEsol": -1.04}, "agreement_between_methods": "The three methods agree on the sign. They span 0.04 eV, or 4% of their mean size.", "parts_in_r²SCAN_eV": {"initial_state": -0.7, "screening": -0.36}, "alignment_and_images_included_in_r²SCAN_eV": -0.63, "reference_sites_in_r²SCAN": [{"neighbours": "4 S at 2.33 Å", "Bader_charge_e": 0.94}]}, {"line": "S 2p", "atom": "S12", "which": "the S whose bonds the defect changes most, or one of several such, which is on or near a site of its own, 3.6 Å from the nearest part of the defect", "neighbours_in_r²SCAN": "4 Zn at 2.30 to 2.86 Å", "Bader_charge_in_r²SCAN_e": -0.95, "against": "the line of S in the perfect crystal", "shift_eV": {"r²SCAN": -1.09, "HSE06": -1.11, "PBEsol": -1.04}, "agreement_between_methods": "The three methods agree on the sign. They span 0.07 eV, or 6% of their mean size.", "parts_in_r²SCAN_eV": {"initial_state": -1.0, "screening": -0.09}, "alignment_and_images_included_in_r²SCAN_eV": -0.59, "reference_sites_in_r²SCAN": [{"neighbours": "4 Zn at 2.33 Å", "Bader_charge_e": -0.94}]}], "structure_in_r²SCAN": {"shape": "A 4-fold site of S is empty. A 4-fold site of S is empty. The two empty sites are 3.81 Å apart. Of the host's other atoms, these have drawn together: Zn–Zn from 3.81 to 2.58 Å, Zn–Zn from 3.81 to 2.56 Å, Zn–Zn from 3.81 to 2.70 Å, Zn–Zn from 3.81 to 2.87 Å and Zn–Zn from 3.81 to 2.87 Å, and 1 more pairs.", "largest_force_eV_per_Å": 0.02, "triplet_above_the_closed_shell_at_this_structure_and_k_point_eV": 1.25, "nearest_and_most_shifted_atoms": {"columns": "atom, x, y and z (Å from the defect's middle), Bader charge (e), and initial-state shift (eV; S 2p and Zn 2p) from its own site in the perfect crystal, or for one of the defect's own atoms from its reference", "rows": ["Zn1 0.801 0.101 2.022 +0.60 -0.67", "Zn2 0.814 -2.040 -0.109 +0.61 -0.66", "Zn3 1.007 2.481 0.437 +0.62 -0.64", "Zn4 1.011 -0.434 -2.478 +0.62 -0.63", "Zn5 -0.876 2.535 2.370 +0.58 -0.65", "Zn6 -0.881 -2.371 -2.533 +0.58 -0.64", "Zn7 -0.992 -0.235 0.225 +0.33 -0.70", "S8 2.401 1.239 -1.237 -0.94 -0.74", "S9 -2.509 1.193 -1.194 -0.95 -0.60", "S10 -2.567 1.410 3.899 -0.95 -0.65", "S11 -2.569 -3.900 -1.410 -0.95 -0.65", "S12 2.580 1.291 3.922 -0.95 -1.00", "S13 2.580 -3.923 -1.292 -0.95 -0.98", "S14 -0.017 -1.264 3.906 -0.94 -0.72", "S15 -0.017 -3.909 1.264 -0.94 -0.71", "S16 0.011 1.250 -3.963 -0.94 -0.69", "S17 2.631 -1.304 1.302 -0.94 -1.01", "S18 2.659 -1.350 -4.010 -0.95 -0.74", "S19 2.660 4.012 1.350 -0.95 -0.74", "S20 -2.787 -1.372 1.369 -0.96 -0.90", "Zn21 3.964 0.020 -0.019 +0.93 -0.77"]}, "primitive_cell_Å": ["2.6951 -2.6951 0.0000", "-2.6951 0.0000 -2.6951", "2.6951 2.6951 0.0000"], "supercell_matrix": [[-3, 0, 3], [-3, 0, -3], [-3, -6, -3]], "nearest_image_Å": 16.2}, "run_times": ["r²SCAN relaxation in VASP, with core levels and a triplet's single point (214 atoms): 2,445 s on 16 vCPUs (Intel Xeon).", "r²SCAN relaxation of the perfect cell in VASP, with core levels (216 atoms): 794 s on 16 vCPUs (Intel Xeon).", "r²SCAN single point in VASP, and its Bader charges in critic2, 2 runs (214 to 216 atoms): 833 to 1,267 s each on 16 vCPUs (Intel Xeon).", "r²SCAN single points without a core hole and with each, in VASP, from a semilocal warm-up, 3 runs (214 to 216 atoms): 1,336 to 1,955 s each on 16 vCPUs (AMD EPYC).", "HSE06 single point without a core hole, in VASP, from a semilocal warm-up, 2 runs (214 to 216 atoms): 3,442 to 4,113 s each on 16 vCPUs (AMD EPYC, Intel Xeon).", "HSE06 single point with a core hole, in VASP, from a semilocal warm-up, 4 runs (214 to 216 atoms): 2,692 to 4,248 s each on 16 vCPUs (AMD EPYC, Intel Xeon).", "PBEsol single points without a core hole and with each, in VASP, from a semilocal warm-up, 3 runs (214 to 216 atoms): 1,178 to 1,767 s each on 16 vCPUs (AMD EPYC, Intel Xeon).", "PBEsol single point without a core hole, in VASP, from a semilocal warm-up (216 atoms): 475 s on 16 vCPUs (AMD EPYC)."]}